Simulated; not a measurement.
{"series": "dissociative adsorption, as the cover of the other sites changes (reaction: NH₃(g) → NH₂* + H*; crystal: Ge; face: (001)-2×1; at the two atoms of one dimer (bare Ge and bare Sn))", "what_changes": "the cover of the other sites", "about": "These values are gathered from the members' own records, and the series may have further members that aren't given here. A pair of members is compared in the methods that have both. The methods disagree on it if two put it in opposite orders, each by more than any stated margin, and it's otherwise too close to tell if one is within that margin. Signs are counted likewise. A percentage is null where the mean size is within the margin. Agreement between methods doesn't show that they're right.", "quantities": [{"quantity": "the barrier from the lowest earlier minimum on the surface to the saddle, in eV", "methods_and_checks": [{"for": ["H"], "about": "Plane-wave PAW DFT on slabs in the DFT code, with no zero-point terms. A learned potential proposed the structures, r²SCAN+rVV10 converged them, and any other method is a single point on those. This sort of step missed our check against measurements. Against 3 measured activation energies of hydrides' and HCl's sticking on Si(001) and Ge(001), with zero-point terms added and the lowest of our mechanisms for each, r²SCAN+rVV10 was off by 0.33 eV on average (98% of their mean size), and too low in each. On the same structures the error was 0.26 eV (77%) in HSE06-D3(BJ), 0.21 eV (62%) in rev-vdW-DF2, 0.19 eV (57%) in RPBE. An apparent activation energy of sticking is only a rough measure of the saddle's energy from the gas. RPBE has no dispersion term, so can put a state that dispersion binds, as it does a large adsorbed molecule, far too high. The methods' agreement is therefore also counted without it. A value “on a cluster” is a hybrid's on the slab, corrected to the named method on a cluster that is cut from it, and so isn't independent of that hybrid's."}, {"for": ["none"], "about": "Plane-wave PAW DFT on slabs in the DFT code, with no zero-point terms. A learned potential proposed the structures, r²SCAN+rVV10 converged them, and any other method is a single point on those. This sort of step missed our check against measurements. Against 3 measured activation energies of hydrides' and HCl's sticking on Si(001) and Ge(001), with zero-point terms added and the lowest of our mechanisms for each, r²SCAN+rVV10 was off by 0.33 eV on average (98% of their mean size), and too low in each. On the same structures the error was 0.26 eV (77%) in HSE06-D3(BJ), 0.21 eV (62%) in rev-vdW-DF2, 0.19 eV (57%) in RPBE. An apparent activation energy of sticking is only a rough measure of the saddle's energy from the gas. RPBE has no dispersion term, so can put a state that dispersion binds, as it does a large adsorbed molecule, far too high. The methods' agreement is therefore also counted without it."}], "members": [{"member": "H", "r²SCAN+rVV10": 1.57, "HSE06-D3(BJ)": 1.69, "rev-vdW-DF2": 1.62, "RPBE": 1.68, "ωB97M-V on a cluster": 1.81}, {"member": "none", "r²SCAN+rVV10": 1.76, "HSE06-D3(BJ)": 1.89, "rev-vdW-DF2": 1.75, "RPBE": 1.81}], "agreement": {"margin": 0.03, "all methods but RPBE and ωB97M-V on a cluster": {"on_each_member's_sign": {"agree": 2, "disagree": 0}, "on_each_pair's_order": {"agree": 1, "disagree": 0}}, "all methods": {"on_each_member's_sign": {"agree": 2, "disagree": 0}, "on_each_pair's_order": {"agree": 1, "disagree": 0}}, "HSE06-D3(BJ) against r²SCAN+rVV10": {"on_each_member's_sign": {"agree": 2, "disagree": 0}, "on_each_pair's_order": {"agree": 1, "disagree": 0}, "mean_difference": 0.125, "mean_absolute_difference_as_percent_of_the_mean_size": 7.5, "mean_absolute_difference_in_changes_between_members_as_percent_of_their_mean_size": 5.3}, "rev-vdW-DF2 against r²SCAN+rVV10": {"on_each_member's_sign": {"agree": 2, "disagree": 0}, "on_each_pair's_order": {"agree": 1, "disagree": 0}, "mean_difference": 0.02, "mean_absolute_difference_as_percent_of_the_mean_size": 1.8, "mean_absolute_difference_in_changes_between_members_as_percent_of_their_mean_size": 31.6}, "RPBE against r²SCAN+rVV10": {"on_each_member's_sign": {"agree": 2, "disagree": 0}, "on_each_pair's_order": {"agree": 1, "disagree": 0}, "mean_difference": 0.08, "mean_absolute_difference_as_percent_of_the_mean_size": 4.8, "mean_absolute_difference_in_changes_between_members_as_percent_of_their_mean_size": 31.6}}}, {"quantity": "the largest rise on the whole way from the reactants to the products, any desorption included, in eV", "methods_and_checks": [{"for": ["H"], "about": "Plane-wave PAW DFT on slabs in the DFT code, with no zero-point terms. A learned potential proposed the structures, r²SCAN+rVV10 converged them, and any other method is a single point on those. This sort of step missed our check against measurements. Against 3 measured activation energies of hydrides' and HCl's sticking on Si(001) and Ge(001), with zero-point terms added and the lowest of our mechanisms for each, r²SCAN+rVV10 was off by 0.33 eV on average (98% of their mean size), and too low in each. On the same structures the error was 0.26 eV (77%) in HSE06-D3(BJ), 0.21 eV (62%) in rev-vdW-DF2, 0.19 eV (57%) in RPBE. An apparent activation energy of sticking is only a rough measure of the saddle's energy from the gas. RPBE has no dispersion term, so can put a state that dispersion binds, as it does a large adsorbed molecule, far too high. The methods' agreement is therefore also counted without it. A value “on a cluster” is a hybrid's on the slab, corrected to the named method on a cluster that is cut from it, and so isn't independent of that hybrid's."}, {"for": ["none"], "about": "Plane-wave PAW DFT on slabs in the DFT code, with no zero-point terms. A learned potential proposed the structures, r²SCAN+rVV10 converged them, and any other method is a single point on those. This sort of step missed our check against measurements. Against 3 measured activation energies of hydrides' and HCl's sticking on Si(001) and Ge(001), with zero-point terms added and the lowest of our mechanisms for each, r²SCAN+rVV10 was off by 0.33 eV on average (98% of their mean size), and too low in each. On the same structures the error was 0.26 eV (77%) in HSE06-D3(BJ), 0.21 eV (62%) in rev-vdW-DF2, 0.19 eV (57%) in RPBE. An apparent activation energy of sticking is only a rough measure of the saddle's energy from the gas. RPBE has no dispersion term, so can put a state that dispersion binds, as it does a large adsorbed molecule, far too high. The methods' agreement is therefore also counted without it."}], "members": [{"member": "H", "r²SCAN+rVV10": 1.57, "HSE06-D3(BJ)": 1.69, "rev-vdW-DF2": 1.62, "RPBE": 1.68, "ωB97M-V on a cluster": 1.81}, {"member": "none", "r²SCAN+rVV10": 1.76, "HSE06-D3(BJ)": 1.89, "rev-vdW-DF2": 1.75, "RPBE": 1.81}], "agreement": {"margin": 0.03, "all methods but RPBE and ωB97M-V on a cluster": {"on_each_member's_sign": {"agree": 2, "disagree": 0}, "on_each_pair's_order": {"agree": 1, "disagree": 0}}, "all methods": {"on_each_member's_sign": {"agree": 2, "disagree": 0}, "on_each_pair's_order": {"agree": 1, "disagree": 0}}, "HSE06-D3(BJ) against r²SCAN+rVV10": {"on_each_member's_sign": {"agree": 2, "disagree": 0}, "on_each_pair's_order": {"agree": 1, "disagree": 0}, "mean_difference": 0.125, "mean_absolute_difference_as_percent_of_the_mean_size": 7.5, "mean_absolute_difference_in_changes_between_members_as_percent_of_their_mean_size": 5.3}, "rev-vdW-DF2 against r²SCAN+rVV10": {"on_each_member's_sign": {"agree": 2, "disagree": 0}, "on_each_pair's_order": {"agree": 1, "disagree": 0}, "mean_difference": 0.02, "mean_absolute_difference_as_percent_of_the_mean_size": 1.8, "mean_absolute_difference_in_changes_between_members_as_percent_of_their_mean_size": 31.6}, "RPBE against r²SCAN+rVV10": {"on_each_member's_sign": {"agree": 2, "disagree": 0}, "on_each_pair's_order": {"agree": 1, "disagree": 0}, "mean_difference": 0.08, "mean_absolute_difference_as_percent_of_the_mean_size": 4.8, "mean_absolute_difference_in_changes_between_members_as_percent_of_their_mean_size": 31.6}}}, {"quantity": "the saddle's energy from the gas, in eV", "methods_and_checks": [{"for": ["H"], "about": "Plane-wave PAW DFT on slabs in the DFT code, with no zero-point terms. A learned potential proposed the structures, r²SCAN+rVV10 converged them, and any other method is a single point on those. This sort of step missed our check against measurements. Against 3 measured activation energies of hydrides' and HCl's sticking on Si(001) and Ge(001), with zero-point terms added and the lowest of our mechanisms for each, r²SCAN+rVV10 was off by 0.33 eV on average (98% of their mean size), and too low in each. On the same structures the error was 0.26 eV (77%) in HSE06-D3(BJ), 0.21 eV (62%) in rev-vdW-DF2, 0.19 eV (57%) in RPBE. An apparent activation energy of sticking is only a rough measure of the saddle's energy from the gas. RPBE has no dispersion term, so can put a state that dispersion binds, as it does a large adsorbed molecule, far too high. The methods' agreement is therefore also counted without it. A value “on a cluster” is a hybrid's on the slab, corrected to the named method on a cluster that is cut from it, and so isn't independent of that hybrid's."}, {"for": ["none"], "about": "Plane-wave PAW DFT on slabs in the DFT code, with no zero-point terms. A learned potential proposed the structures, r²SCAN+rVV10 converged them, and any other method is a single point on those. This sort of step missed our check against measurements. Against 3 measured activation energies of hydrides' and HCl's sticking on Si(001) and Ge(001), with zero-point terms added and the lowest of our mechanisms for each, r²SCAN+rVV10 was off by 0.33 eV on average (98% of their mean size), and too low in each. On the same structures the error was 0.26 eV (77%) in HSE06-D3(BJ), 0.21 eV (62%) in rev-vdW-DF2, 0.19 eV (57%) in RPBE. An apparent activation energy of sticking is only a rough measure of the saddle's energy from the gas. RPBE has no dispersion term, so can put a state that dispersion binds, as it does a large adsorbed molecule, far too high. The methods' agreement is therefore also counted without it."}], "members": [{"member": "H", "r²SCAN+rVV10": 0.42, "HSE06-D3(BJ)": 0.56, "rev-vdW-DF2": 0.64, "RPBE": 1.04, "ωB97M-V on a cluster": 0.63}, {"member": "none", "r²SCAN+rVV10": 0.5, "HSE06-D3(BJ)": 0.67, "rev-vdW-DF2": 0.72, "RPBE": 1.15}], "agreement": {"margin": 0.03, "all methods but RPBE and ωB97M-V on a cluster": {"on_each_member's_sign": {"agree": 2, "disagree": 0}, "on_each_pair's_order": {"agree": 1, "disagree": 0}}, "all methods": {"on_each_member's_sign": {"agree": 2, "disagree": 0}, "on_each_pair's_order": {"agree": 1, "disagree": 0}}, "HSE06-D3(BJ) against r²SCAN+rVV10": {"on_each_member's_sign": {"agree": 2, "disagree": 0}, "on_each_pair's_order": {"agree": 1, "disagree": 0}, "mean_difference": 0.155, "mean_absolute_difference_as_percent_of_the_mean_size": 33.7, "mean_absolute_difference_in_changes_between_members_as_percent_of_their_mean_size": 37.5}, "rev-vdW-DF2 against r²SCAN+rVV10": {"on_each_member's_sign": {"agree": 2, "disagree": 0}, "on_each_pair's_order": {"agree": 1, "disagree": 0}, "mean_difference": 0.22, "mean_absolute_difference_as_percent_of_the_mean_size": 47.8, "mean_absolute_difference_in_changes_between_members_as_percent_of_their_mean_size": 0.0}, "RPBE against r²SCAN+rVV10": {"on_each_member's_sign": {"agree": 2, "disagree": 0}, "on_each_pair's_order": {"agree": 1, "disagree": 0}, "mean_difference": 0.635, "mean_absolute_difference_as_percent_of_the_mean_size": 138.0, "mean_absolute_difference_in_changes_between_members_as_percent_of_their_mean_size": 37.5}}}, {"quantity": "the adsorption energy, in eV", "methods_and_checks": [{"for": ["H"], "about": "Plane-wave PAW DFT on slabs in the DFT code, with no zero-point terms. A learned potential proposed the structures, r²SCAN+rVV10 converged them, and any other method is a single point on those. This sort of step missed our check against measurements. Against 3 measured activation energies of hydrides' and HCl's sticking on Si(001) and Ge(001), with zero-point terms added and the lowest of our mechanisms for each, r²SCAN+rVV10 was off by 0.33 eV on average (98% of their mean size), and too low in each. On the same structures the error was 0.26 eV (77%) in HSE06-D3(BJ), 0.21 eV (62%) in rev-vdW-DF2, 0.19 eV (57%) in RPBE. An apparent activation energy of sticking is only a rough measure of the saddle's energy from the gas. RPBE has no dispersion term, so can put a state that dispersion binds, as it does a large adsorbed molecule, far too high. The methods' agreement is therefore also counted without it. A value “on a cluster” is a hybrid's on the slab, corrected to the named method on a cluster that is cut from it, and so isn't independent of that hybrid's."}, {"for": ["none"], "about": "Plane-wave PAW DFT on slabs in the DFT code, with no zero-point terms. A learned potential proposed the structures, r²SCAN+rVV10 converged them, and any other method is a single point on those. This sort of step missed our check against measurements. Against 3 measured activation energies of hydrides' and HCl's sticking on Si(001) and Ge(001), with zero-point terms added and the lowest of our mechanisms for each, r²SCAN+rVV10 was off by 0.33 eV on average (98% of their mean size), and too low in each. On the same structures the error was 0.26 eV (77%) in HSE06-D3(BJ), 0.21 eV (62%) in rev-vdW-DF2, 0.19 eV (57%) in RPBE. An apparent activation energy of sticking is only a rough measure of the saddle's energy from the gas. RPBE has no dispersion term, so can put a state that dispersion binds, as it does a large adsorbed molecule, far too high. The methods' agreement is therefore also counted without it."}], "members": [{"member": "H", "r²SCAN+rVV10": -1.15, "HSE06-D3(BJ)": -1.13, "rev-vdW-DF2": -0.98, "RPBE": -0.64, "ωB97M-V on a cluster": -1.18}, {"member": "none", "r²SCAN+rVV10": -1.26, "HSE06-D3(BJ)": -1.22, "rev-vdW-DF2": -1.03, "RPBE": -0.66}], "agreement": {"margin": 0.03, "all methods but RPBE and ωB97M-V on a cluster": {"on_each_member's_sign": {"agree": 2, "disagree": 0}, "on_each_pair's_order": {"agree": 1, "disagree": 0}}, "all methods": {"on_each_member's_sign": {"agree": 2, "disagree": 0}, "on_each_pair's_order": {"agree": 0, "disagree": 0, "too_close_to_tell": 1}}, "HSE06-D3(BJ) against r²SCAN+rVV10": {"on_each_member's_sign": {"agree": 2, "disagree": 0}, "on_each_pair's_order": {"agree": 1, "disagree": 0}, "mean_difference": 0.03, "mean_absolute_difference_as_percent_of_the_mean_size": 2.5, "mean_absolute_difference_in_changes_between_members_as_percent_of_their_mean_size": 18.2}, "rev-vdW-DF2 against r²SCAN+rVV10": {"on_each_member's_sign": {"agree": 2, "disagree": 0}, "on_each_pair's_order": {"agree": 1, "disagree": 0}, "mean_difference": 0.2, "mean_absolute_difference_as_percent_of_the_mean_size": 16.6, "mean_absolute_difference_in_changes_between_members_as_percent_of_their_mean_size": 54.5}, "RPBE against r²SCAN+rVV10": {"on_each_member's_sign": {"agree": 2, "disagree": 0}, "on_each_pair's_order": {"agree": 0, "disagree": 0, "too_close_to_tell": 1}, "mean_difference": 0.555, "mean_absolute_difference_as_percent_of_the_mean_size": 46.1, "mean_absolute_difference_in_changes_between_members_as_percent_of_their_mean_size": 81.8}}}, {"quantity": "the reaction energy, in eV", "methods_and_checks": [{"for": ["H"], "about": "Plane-wave PAW DFT on slabs in the DFT code, with no zero-point terms. A learned potential proposed the structures, r²SCAN+rVV10 converged them, and any other method is a single point on those. This sort of step missed our check against measurements. Against 3 measured activation energies of hydrides' and HCl's sticking on Si(001) and Ge(001), with zero-point terms added and the lowest of our mechanisms for each, r²SCAN+rVV10 was off by 0.33 eV on average (98% of their mean size), and too low in each. On the same structures the error was 0.26 eV (77%) in HSE06-D3(BJ), 0.21 eV (62%) in rev-vdW-DF2, 0.19 eV (57%) in RPBE. An apparent activation energy of sticking is only a rough measure of the saddle's energy from the gas. RPBE has no dispersion term, so can put a state that dispersion binds, as it does a large adsorbed molecule, far too high. The methods' agreement is therefore also counted without it. A value “on a cluster” is a hybrid's on the slab, corrected to the named method on a cluster that is cut from it, and so isn't independent of that hybrid's."}, {"for": ["none"], "about": "Plane-wave PAW DFT on slabs in the DFT code, with no zero-point terms. A learned potential proposed the structures, r²SCAN+rVV10 converged them, and any other method is a single point on those. This sort of step missed our check against measurements. Against 3 measured activation energies of hydrides' and HCl's sticking on Si(001) and Ge(001), with zero-point terms added and the lowest of our mechanisms for each, r²SCAN+rVV10 was off by 0.33 eV on average (98% of their mean size), and too low in each. On the same structures the error was 0.26 eV (77%) in HSE06-D3(BJ), 0.21 eV (62%) in rev-vdW-DF2, 0.19 eV (57%) in RPBE. An apparent activation energy of sticking is only a rough measure of the saddle's energy from the gas. RPBE has no dispersion term, so can put a state that dispersion binds, as it does a large adsorbed molecule, far too high. The methods' agreement is therefore also counted without it."}], "members": [{"member": "H", "r²SCAN+rVV10": -0.76, "HSE06-D3(BJ)": -0.7, "rev-vdW-DF2": -0.37, "RPBE": -0.07, "ωB97M-V on a cluster": -0.84}, {"member": "none", "r²SCAN+rVV10": -0.68, "HSE06-D3(BJ)": -0.58, "rev-vdW-DF2": -0.32, "RPBE": 0.03}], "agreement": {"margin": 0.03, "all methods but RPBE and ωB97M-V on a cluster": {"on_each_member's_sign": {"agree": 2, "disagree": 0}, "on_each_pair's_order": {"agree": 1, "disagree": 0}}, "all methods": {"on_each_member's_sign": {"agree": 1, "disagree": 0, "too_close_to_tell": 1}, "on_each_pair's_order": {"agree": 1, "disagree": 0}}, "HSE06-D3(BJ) against r²SCAN+rVV10": {"on_each_member's_sign": {"agree": 2, "disagree": 0}, "on_each_pair's_order": {"agree": 1, "disagree": 0}, "mean_difference": 0.08, "mean_absolute_difference_as_percent_of_the_mean_size": 11.1, "mean_absolute_difference_in_changes_between_members_as_percent_of_their_mean_size": 50.0}, "rev-vdW-DF2 against r²SCAN+rVV10": {"on_each_member's_sign": {"agree": 2, "disagree": 0}, "on_each_pair's_order": {"agree": 1, "disagree": 0}, "mean_difference": 0.375, "mean_absolute_difference_as_percent_of_the_mean_size": 52.1, "mean_absolute_difference_in_changes_between_members_as_percent_of_their_mean_size": 37.5}, "RPBE against r²SCAN+rVV10": {"on_each_member's_sign": {"agree": 1, "disagree": 0, "too_close_to_tell": 1}, "on_each_pair's_order": {"agree": 1, "disagree": 0}, "mean_difference": 0.7, "mean_absolute_difference_as_percent_of_the_mean_size": 97.2, "mean_absolute_difference_in_changes_between_members_as_percent_of_their_mean_size": 25.0}}}]}